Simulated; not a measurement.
{"formula": "Y5Pt3", "space_group": "P6_3/mcm", "property": "plasma frequency and Fermi velocity", "method": {"name": "r²SCAN", "program": "The DFT code and BoltzTraP2 26.3.1", "known_error": "In our tests on 28 metals, its plasma frequencies missed the measured ones by 13% in the median and were mostly too high, most of all in the magnets Fe and FeSn, at 1.7 and 2.6 times the measured."}, "notes": ["BoltzTraP2 interpolated the bands from 330 irreducible k-points. The sums over the Fermi surface are at 300 K, without spin–orbit coupling. The plasma frequency is Drude's, unscreened. All electrons are taken to have one mean free path λ, which isn't calculated. Correlations that make electrons heavier are left out.", "The remaining notes are on the crystal's structure and ground state.", "A real form can lie above another if it is made at high pressure or temperature. DFT can also misrank two forms, as r²SCAN puts rutile above anatase, and hcp Co above bcc."], "values": {"plasma_frequency_eV": 2.45, "rms_fermi_velocity_1e5_m_per_s": 2.45, "resistivity_times_mean_free_path_1e-16_ohm_m2": 21.1, "lowest_plasma_frequency_eV": 2.03, "highest_plasma_frequency_eV": 3.13, "resistivity_times_mean_free_path_along_best_axis_1e-16_ohm_m2": 13.3, "resistivity_times_mean_free_path_along_worst_axis_1e-16_ohm_m2": 29.8}, "structure": {"cell": {"a": 8.445, "c": 6.193}, "sites": [["Y", "4d", "1/3", "2/3", 0], ["Y", "6g", 0.248, 0, 0.25], ["Pt", "6g", 0.6055, 0, 0.25]], "relaxed_in": "r²SCAN", "starting_structure": "a calculated one from the Materials Project"}, "ground_state": {"method": "r²SCAN", "program": "dft", "energy_above_hull_meV_per_atom": 41, "magnetic_order": "none"}, "notes_on_the_results": {"notes": ["The plasma frequency is 2.03 eV in the ab plane and 3.13 along c, with a root mean square of 2.45. On their own k-mesh, these sums have 0.91 states per eV and atom at the Fermi level.", "The resistivity times λ is 29.8 × 10⁻¹⁶ Ω m² in the ab plane and 13.3 along c, with a harmonic mean of 21.1.", "The remaining notes are on the crystal's structure and ground state.", "The crystal lies 41 meV per atom above another structure of this formula, one from Alexandria in space group P4/ncc."]}, "run_times": {"this_property": ["r²SCAN single point with band energies, 7 runs (16 atoms, 175 k-points): from 11 s (bands at 35 k-points) to 30 s (bands at 330 k-points) on 16 vCPUs (AMD EPYC), summing to 2.6 min.", "BoltzTraP2, band interpolation and Boltzmann transport, 4 runs (16 atoms, 9 bands): from 3 s (35 irreducible k-points) to 4 s (330 irreducible k-points) on 4 vCPUs (AMD EPYC), summing to 13 s.", "Together these used 42 vCPU-minutes."]}}